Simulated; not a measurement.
{"title": "Diffusion of Zr through AuAl₂, by Al vacancies", "series": ["Guests in AuAl₂, on the Al site", "Zr in intermetallic compounds, on a host atom's site"], "method": "Plane-wave PAW DFT in our DFT code, in a neutral periodic cell of the ideal crystal, of fixed size, at 0 K, with no zero-point energy or spin–orbit coupling. The learned potential PET-MAD-S 1.6 proposed starting structures, and gives none of the values. r²SCAN relaxed them with quicker settings: a 2×2×2 k-mesh, a smearing of 0.2 eV, coarser grids, larger cores for a host's late metals, and plane waves that fade out around 390 eV. r²SCAN's energies are single points at those structures, on a 6×6×6 mesh (interpolated from a coarser one) with that cutoff at 450 eV and a search for lower electronic and magnetic states, and are extrapolated from a smearing of 0.1 eV to none. PBEsol, RPBE and optB86b-vdW gave single points on the coarse mesh, with spin only where r²SCAN has moments and with those structures stretched to each one's own lattice, and take r²SCAN's correction for the mesh.", "search": "The potential found 14 forms and tried 82 paths between them. r²SCAN then made 15 relaxations, screened the saddles that could matter by single points, and made 4 climbing-image elastic bands, from bent starts. No saddle's vibrations were calculated. The search allows one vacancy, within 5.5 Å of the guest, and at most one host atom on a wrong site, so it leaves out clusters of vacancies. This is diffusion through the perfect lattice, while in a real film grain boundaries are often much faster.", "definitions": "The migration barrier is the highest saddle of the lowest path found on which the guest can travel without end, over the defect's lowest form. The pair has to travel as a whole, so the vacancy must also get round the guest, or leave it and come back. A binding energy is positive where the two attract. The activation energies are the highest saddle over the lone guest on its site, with and without the cost of making the vacancy, and hold at low temperature while few guests are paired. But where a vacancy costs less than the binding energy, most guests on these sites are paired in equilibrium, so the one with equilibrium vacancies counts from the pair, and equals the migration barrier. Clusters aren't allowed for. A guest that prefers another sort of site has to pay that difference too. A removed host atom goes to a reservoir at either of two limits. Each is where the host meets that pure element (face-centred cubic Au; face-centred cubic Al) or, if that comes first, where the other element's vacancies cost nothing. Each method has its own limits, which are named as in r²SCAN. These are outer bounds, which ignore antisites, the host's other compounds and any that the guest would form. A relaxation volume is by how much the defect would swell a free crystal, and directions are on the conventional cell's three axes.", "known_errors": "Against measurements, the main method's activation energies with equilibrium vacancies, taken at a pure element's chemical potential or midway between the two and not at these records' narrower limits, were 51% off on average (2.25 eV, and at worst 101% too high, for Mo in MoSi₂) for 10 cases in TiC, ZrC, NbC, NiAl, MoSi₂, TiSi₂, CoSi₂ and TiN, and 9 were too high. That misses our mark for the values. The other functionals erred alike. The cell's size and the search's limits explain a part. The rest, which wasn't tested, is probably that real samples are off stoichiometry, and diffuse by clusters of defects or along boundaries. So diffusion in a real film may be many decades faster. The barrier wasn't checked apart from the other terms. In tests, a final mesh 1.6 times as dense moved 9 barriers by 0.01 eV on average (0.4% of their size, and 0.03 eV at most), and 21 vacancies' formation energies by 0.03 eV on average (1.4% of their size, and 0.13 eV at most). Cells of twice the size moved 14 barriers by 0.09 eV on average (3.0% of their size, and 0.39 eV at most), and 12 vacancies' formation energies by 0.07 eV on average (2.3% of their size, and 0.29 eV at most). VASP in our DFT code's place moved 7 barriers by 0.01 eV on average (0.3% of their size, and 0.02 eV at most), and 4 vacancies' formation energies by 0.01 eV on average (0.3% of their size, and 0.02 eV at most). The search can miss a lower path or form. Of 53 routes that a test searched again, twice as hard and with other potentials, 4 ended with a saddle or a resting form over 0.1 eV lower, and 2 with one that much higher, by up to 23% of the barrier. Binding energies are less sure in proportion. The denser mesh moved 7 of them by 0.03 eV on average (9% of their size, and 0.06 eV at most), and the larger cells moved 10 by 0.04 eV (10%, and 0.14 eV at most).", "host": {"name": "AuAl₂", "structure": "fluorite", "space_group": "Fm-3m (225)", "r²SCAN lattice constants, Å": [6.012, 6.012, 6.012], "r²SCAN bulk modulus, GPa": 118, "supercell": "96 sites, at least 12.02 Å from their images", "formation energy, eV per atom": {"r²SCAN": -0.48, "PBEsol": -0.45, "RPBE": -0.42, "optB86b-vdW": -0.44}, "r²SCAN mean Bader charges, e": {"Au": -3.81, "Al": 1.9}, "r²SCAN chemical potentials, in eV from the pure elements'": {"Au-rich": {"Au": 0.0, "Al": -0.73}, "Al-rich": {"Au": -1.45, "Al": 0.0}}}, "values": {"migration barrier, eV": {"r²SCAN": 1.02, "PBEsol": 0.9, "RPBE": 0.81, "optB86b-vdW": 0.88}, "vacancy's formation energy, eV": {"against pure Al": {"r²SCAN": 1.9, "PBEsol": 1.92, "RPBE": 1.49, "optB86b-vdW": 1.74}, "Au-rich": {"r²SCAN": 1.18, "PBEsol": 1.24, "RPBE": 0.86, "optB86b-vdW": 1.08}, "Al-rich": {"r²SCAN": 1.9, "PBEsol": 1.92, "RPBE": 1.49, "optB86b-vdW": 1.74}}, "activation energy with equilibrium vacancies, eV": {"Au-rich": {"r²SCAN": 1.97, "PBEsol": 1.9, "RPBE": 1.41, "optB86b-vdW": 1.76}, "Al-rich": {"r²SCAN": 2.7, "PBEsol": 2.58, "RPBE": 2.04, "optB86b-vdW": 2.42}}, "binding energy of the lowest pair, eV": {"r²SCAN": 0.22, "PBEsol": 0.24, "RPBE": 0.26, "optB86b-vdW": 0.2}, "activation energy at a fixed concentration of vacancies, eV": {"r²SCAN": 0.79, "PBEsol": 0.66, "RPBE": 0.55, "optB86b-vdW": 0.68}, "r²SCAN binding energy of a pair 5.21 Å apart, eV": 0.14, "the path's highest hop that moves the guest": {"in which": "the guest moves 2.01 Å", "its top over the lowest pair, eV": {"r²SCAN": 0.68, "PBEsol": 0.63, "RPBE": 0.66, "optB86b-vdW": 0.59}}, "directions": "That barrier is for travel in all three dimensions.", "agreement": "r²SCAN, PBEsol, RPBE and optB86b-vdW put the migration barrier from 0.81 to 1.02 eV, a spread of 21% of r²SCAN's value."}, "rates": {"about": "Each is log₁₀ of a rate in s⁻¹, as ν exp(−E/kT) with that functional's energy. ν is 4.2 THz, the frequency in a sine-shaped well of the limiting hop's r²SCAN height, length and mass. That leaves out the entropy and the number of equivalent hops, which can add two or more decades, and an error of 0.1 eV is 0.75 decades at 400 °C.", "one pair's passages over the highest saddle": {"100 °C": {"r²SCAN": -1.1, "PBEsol": 0.4, "RPBE": 1.7, "optB86b-vdW": 0.7}, "400 °C": {"r²SCAN": 5.0, "PBEsol": 5.9, "RPBE": 6.6, "optB86b-vdW": 6.0}, "800 °C": {"r²SCAN": 7.9, "PBEsol": 8.4, "RPBE": 8.8, "optB86b-vdW": 8.5}}}, "the lowest form, in r²SCAN": {"form": "The guest lies off the sites, 2.21 Å from the nearest. Empty sites: Al (2.2 Å from the guest), Al (2.2 Å from the guest).", "guest's nearest atoms' distances, Å": {"Au": [2.8, 2.8, 3.03, 3.03, 3.32, 3.32], "Al": [2.81, 2.81, 2.81, 2.81, 3.06, 3.06]}, "guest's Bader charge, e": 1.44, "guest's Bader volume, Å³": 15.5, "guest's moment, μB": 0.0, "relaxation volume, Å³": 4.1, "atoms around the guest (x y z from it, Å)": "Au 0.45 0.00 -2.76; Au -2.76 0.00 0.45; Al 1.92 1.62 -1.26; Al 1.92 -1.62 -1.26; Al -1.26 1.62 1.92; Al -1.26 -1.62 1.92; Au 0.35 2.99 0.35; Au 0.35 -2.99 0.35; Al 1.88 1.52 1.88; Al 1.88 -1.52 1.88; Au 3.31 0.00 0.31; Au 0.31 0.00 3.31"}, "the highest saddle, in r²SCAN": {"on a hop in which": "an atom of Al moves 3.18 Å", "that atom's nearest atoms' distances, Å": {"Au": [2.51, 2.53, 2.72], "Al": [2.73, 2.75, 3.02, 3.06], "Zr": [2.99]}, "guest's nearest atoms' distances, Å": {"Al": [2.78, 2.84, 2.87, 2.94, 2.99, 2.99], "Au": [2.83, 2.88, 2.99, 3.05, 3.13, 3.3]}, "guest's Bader charge, e": 1.5, "guest's Bader volume, Å³": 15.2, "guest's moment, μB": 0.0, "relaxation volume, Å³": 5.3, "atoms around the guest (x y z from it, Å)": "Al 1.77 -1.67 1.33; Au 0.25 -0.12 2.81; Al -1.42 1.54 -1.92; Al -1.40 -1.66 -1.88; Au -2.85 -0.07 -0.39; Al 1.73 1.50 -1.84; Au 0.15 2.96 -0.39; Al -0.17 2.23 1.99; Al 1.70 -1.59 -1.88; Au 0.19 -3.03 -0.31; Au 3.12 -0.08 -0.29; Au 0.16 -0.06 -3.30"}, "path": {"about": "Energies here are r²SCAN's with the quicker settings, over form A, which is the lowest with the final ones. These hops can be repeated without end, and each round advances the guest by 3.01 Å along [0 0 1] on average.", "forms": {"A": {"energy, eV": 0.0, "form": "The guest lies off the sites, 2.21 Å from the nearest. Empty sites: Al (2.2 Å from the guest), Al (2.2 Å from the guest)."}, "B": {"energy, eV": 0.21, "form": "The guest lies off the sites, 2.5 Å from the nearest. Empty sites: Al (2.5 Å from the guest), Al (2.5 Å from the guest)."}, "C": {"energy, eV": 0.1, "form": "The guest is on a site of Al, 0.31 Å from its centre. Empty site: Al (2.7 Å from the guest)."}}, "hops": [{"from": "A", "to": "B", "in which": "an atom of Al moves 3.18 Å", "top, eV": 1.0}, {"from": "B", "to": "A", "in which": "an atom of Al moves 3.18 Å", "top, eV": 1.0}, {"from": "A", "to": "C", "in which": "the guest moves 2.01 Å", "top, eV": 0.72}, {"from": "C", "to": "A", "in which": "the guest moves 2.01 Å", "top, eV": 0.72}]}, "run_times": ["r²SCAN relaxation of the perfect supercell, in our DFT code (96 atoms): 43 s on 16 vCPUs (AMD EPYC).", "r²SCAN single points at the full cutoff, on the fine mesh with a search for lower electronic states, and on the coarse mesh, in our DFT code, 7 runs (95 to 96 atoms): 24 to 27 s each on one H100.", "single points in PBEsol, RPBE, optB86b-vdW, in our DFT code, 4 runs (95 to 96 atoms): 11 to 20 s each on one H100.", "relaxations of a reference crystal or molecule in each functional, in our DFT code, 8 runs (1 to 3 atoms): 5 to 15 s each on 8 vCPUs (AMD EPYC, Intel Xeon).", "a search for forms and paths with the learned potential PET-MAD-S 1.6, which only proposes structures (95 atoms): 632 s on 8 vCPUs (AMD EPYC).", "a stretch of the search for the lowest path, which is many r²SCAN relaxations and elastic bands, in our DFT code (95 atoms): 102 s on one H100.", "a search for single sites' forms with the learned potential PET-MAD-S 1.6, which only proposes structures, 2 runs (95 to 96 atoms): 63 to 202 s each on 4 vCPUs (AMD EPYC, Intel Xeon).", "r²SCAN relaxations of one site, in our DFT code, 2 runs (95 to 96 atoms): 59 to 123 s each on 8 vCPUs (AMD EPYC, AMD EPYC 9755)."]}